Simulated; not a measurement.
{"formula": "HfSn2F8", "space_group": "C2/m", "property": "electronic permittivity and Born charges", "method": {"name": "HSE06 perturbation theory, with the ions held, on the structure from r²SCAN+rVV10", "program": "dft", "known_error": "In our tests of HSE06 on 19 crystals without moments, the electronic permittivity was typically 2% from the measured one, and at worst 35% too low."}, "notes": ["The indices and the reflectance, at normal incidence, hold well below the gap and above the vibrations, and the polarisability is by Clausius and Mossotti's relation. A single permittivity is a mean over directions, and the single index and the reflectance follow from the mean electronic permittivity. The principal indices are listed lowest first, and the birefringence is their spread.", "Tensors have x along a and y in the plane of a and b, and a Born tensor is that of the atom at its site's listed position, with a row for each direction of the field. An element's sites are numbered in the structure's order.", "The structure's stability wasn't tested in HSE06.", "The values leave out spin–orbit coupling.", "The remaining notes are on the crystal's structure and ground state.", "The gap of a halide in r²SCAN+rVV10 is typically 25 to 35% too narrow, by our tests."], "values": {"electronic_permittivity": 2.67, "refractive_index": 1.64, "principal_refractive_indices": [1.612, 1.633, 1.661], "birefringence": 0.048, "reflectance_below_the_gap": 0.058, "electronic_polarisability_Å3_per_formula_unit": 15.7, "electronic_permittivity_tensor": [[2.73, 0, -0.06], [0, 2.67, 0], [-0.06, 0, 2.63]], "born_charges_e": [{"site": "Hf", "mean": 5.1, "tensor": [[5.21, 0, -0.53], [0, 5.48, 0], [0.2, 0, 4.63]]}, {"site": "Sn", "mean": 3.02, "tensor": [[2.88, 0, 0.25], [0, 3.13, 0], [0.17, 0, 3.05]]}, {"site": "F1", "mean": -1.46, "tensor": [[-2.71, 0, 0.96], [0, -0.6, 0], [0.74, 0, -1.07]]}, {"site": "F2", "mean": -1.28, "tensor": [[-1.21, 0, -0.35], [0, -0.48, 0], [-0.3, 0, -2.15]]}, {"site": "F3", "mean": -1.42, "tensor": [[-0.78, -0.2, -0.3], [-0.34, -2.39, -0.78], [-0.35, -0.61, -1.07]]}]}, "structure": {"cell": {"a": 9.391, "b": 7.44, "c": 5.437, "beta": 105.53}, "sites": [["Hf", "2a", 0, 0, 0], ["Sn", "4i", 0.3624, 0, 0.6987], ["F", "4i", 0.1253, 0, 0.7538], ["F", "4i", 0.3922, 0, 0.0929], ["F", "8j", 0.126, 0.1922, 0.2092]], "relaxed_in": "r²SCAN+rVV10", "starting_structure": "a calculated one from the Alexandria database"}, "ground_state": {"method": "r²SCAN+rVV10", "program": "dft", "energy_above_hull_meV_per_atom": 45, "magnetic_order": "none"}, "notes_on_the_results": {"notes": ["Light that passes straight through the layers has indices of 1.633 and 1.653, which differ by 0.020."]}, "run_times": {"this_property": ["HSE06 single point (11 atoms, 12 k-points): 9 s on 16 vCPUs (AMD EPYC).", "HSE06 DFPT permittivity and Born charges with their ground state (11 atoms, 12 k-points, further k-points of its own for the field's response): 49 s on 16 vCPUs (Intel Xeon).", "Together these used 15 vCPU-minutes."]}}